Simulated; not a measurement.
{"formula": "TaNbNiP", "space_group": "P2_1/m", "property": "electric field gradients and quadrupole couplings", "method": {"name": "r²SCAN", "program": "our DFT code", "known_error": "In our tests on 74 crystals, 83 quadrupole couplings of various elements lay typically 10% from the measured ones, and within 25% four times in five, though small ones can be far off."}, "notes": ["The gradients are for atoms at rest. Vzz is the tensor's principal value of largest size. A coupling is the size of eQVzz/h, for the isotope's tabulated quadrupole moment Q (Stone, IAEA, INDC(NDS)-0833, 2021).", "Spin–orbit coupling is left out, which can move the gradients at and beside Ta. In our tests it moved some heavy elements' by next to nothing, and Bi's in Bi₂Se₃ by over half.", "The gradient at Ni is less sure than the known error says. In our repeats of gradients over 0.3 × 10²¹ V/m² that passed our other checks, our DFT code's and VASP's sizes differed by over a quarter at 17 of 48 sites of Ni and 12 of 44 of Ir, against 4% of all others."], "caution": "Some of these results are doubtful; see the notes after them.", "structure": {"cell": {"a": 5.005, "b": 3.493, "c": 6.991, "beta": 110.14}, "sites": [["Ta", "2e", 0.1908, 0.25, 0.4244], ["Nb", "2e", 0.1971, 0.25, 0.9236], ["Ni", "2e", 0.6374, 0.25, 0.7795], ["P", "2e", 0.6412, 0.25, 0.284]], "relaxed_in": "r²SCAN", "starting_structure": "a calculated one from the Open Quantum Materials Database"}, "values": {"sites": {"Ta": {"Vzz_1e21_V_per_m2": -3.48, "asymmetry": 0.56, "isotope": "181Ta", "quadrupole_coupling_size_MHz": 267, "highest_NQR_line_MHz": 55.2}, "Nb": {"Vzz_1e21_V_per_m2": -4.26, "asymmetry": 0.5, "Vzz_axis": "towards a neighbouring Ni", "isotope": "93Nb", "quadrupole_coupling_size_MHz": 32.9, "highest_NQR_line_MHz": 5.38}, "Ni": {"Vzz_1e21_V_per_m2": -1.82, "asymmetry": 0.58, "isotope": "61Ni", "quadrupole_coupling_size_MHz": 7.12, "highest_NQR_line_MHz": 3.75}, "P": {"Vzz_1e21_V_per_m2": 0.84, "asymmetry": 0.59}}}, "ground_state": {"method": "r²SCAN", "program": "our DFT code", "energy_above_hull_meV_per_atom": 37, "magnetic_order": "none"}, "notes_on_the_results": {"notes": ["By Löwdin's projections, Nb's d orbitals hold 4.40 electrons, and dxy + dx²−y² − (dxz + dyz)/2 − dz² is −0.08, with z along the axis of Vzz. These counts move charge from anions to cations, so they compare only between sites with like neighbours, and to about 0.03 electron. A positive imbalance makes Vzz more positive, but uneven p orbitals, which aren't counted, often outweigh it.", "At Ta, Ni and P, a coarser mesh of k-points may change the gradient by up to a quarter, or by 0.04 × 10²¹ V/m² where it is small."]}, "run_times": {"this_property": ["Our DFT code, r²SCAN single point with electric field gradients, 2 runs (8 atoms): 18 s (1,584 k-points) and 31 s (3,360 k-points) on 16 vCPUs (AMD EPYC).", "Our DFT code, r²SCAN single point (8 atoms, 756 k-points): 11 s on 16 vCPUs (AMD EPYC).", "Together these used 16 vCPU-minutes."]}}